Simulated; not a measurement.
{"formula": "Sr2ScCrO6", "space_group": "C2/m", "property": "band gap", "method": {"name": "HSE06, without phonons or spin–orbit coupling", "program": "dft", "known_error": "In our tests on 44 magnetic insulators of 3d metals, HSE06 missed the measured gap, mostly an edge of absorption, by 0.7 eV on average, and was usually too wide."}, "notes": ["The least direct gap is taken within one spin.", "HSE06 can hold up moments and open a false gap in a compound that is really a metal, as many with one d electron or a mixed valence are.", "Coordinates of k are in the reciprocal axes of the conventional cell.", "The remaining notes are on the crystal's structure and ground state.", "r²SCAN+U can choose the wrong magnetic order, or give one to a crystal that really has none.", "With a U, an order of the d orbitals can distort a crystal far more than it really does."], "values": {"band_gap_eV": 1.37, "gap_type": "between opposite spins", "valence_top_at": "Γ", "conduction_bottom_at": "zone-boundary point k = (0.5, 0.5, −0.5)", "least_direct_gap_eV": 1.61, "least_direct_gap_at": "zone-boundary point k = (0.5, 0.5, −0.5)", "sizes_of_the_largest_moments_within_atomic_spheres_μB": {"Cr": 0.9}}, "structure": {"cell": {"a": 9.546, "b": 5.569, "c": 5.582, "beta": 125.64}, "sites": [["Sr", "4i", 0.2491, 0, 0.7481], ["Sc", "2a", 0, 0, 0], ["Cr", "2d", 0, 0.5, 0.5], ["O", "4i", 0.2668, 0, 0.2307], ["O", "8j", 0.018, 0.2607, 0.2799]], "relaxed_in": "r²SCAN+U (U = 1 eV on Cr)", "starting_structure": "a calculated one from the Alexandria database"}, "ground_state": {"method": "r²SCAN+U", "program": "dft", "energy_above_hull_meV_per_atom": 60, "band_gap_eV": 0.2, "magnetic_order": "ferromagnetic"}, "notes_on_the_results": {"notes": ["The valence top is in the minority spin, and the conduction bottom in the other.", "The remaining notes are on the crystal's structure and ground state.", "The crystal's relaxation began in space group Fm-3m with 10 atoms in the primitive cell, and didn't keep that symmetry."]}, "run_times": {"this_property": ["HSE06 single point with band energies, 2 runs (10 atoms, 4×4×4 k-mesh, spin-polarised): 30 s (bands at 4 k-points) and 35 s (bands at 7 k-points) on 16 vCPUs (AMD EPYC)."]}}